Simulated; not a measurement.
{"formula": "BaSr3Cu8(BO3)8", "space_group": "P222", "property": "refractive index and optical absorption", "method": {"name": "r²SCAN by independent particles, moved to HSE06's gap, without excitons, local fields, phonons or spin–orbit coupling", "program": "dft", "known_error": "We have no test on magnets, and in our tests on 54 other crystals with direct gaps over 1.2 eV, it missed the refractive index measured below the gap by 3% on average."}, "notes": ["The onsets share the error of HSE06's gap. In our tests on nine magnetic oxides of copper, HSE06's gap was always wider than the measured one, by 1.4 eV on average.", "The remaining notes are on the crystal's structure and ground state.", "r²SCAN can choose the wrong magnetic order, or give one to a crystal that really has none."], "caution": "Some of these results are doubtful; see the notes after them.", "structure": {"cell": {"a": 6.828, "b": 9.017, "c": 9.027}, "sites": [["Ba", "1a", 0, 0, 0], ["Sr", "1b", 0.5, 0, 0], ["Sr", "1g", 0, 0.5, 0.5], ["Sr", "1h", 0.5, 0.5, 0.5], ["Cu", "4u", 0.2333, 0.3865, 0.8842], ["Cu", "4u", 0.2831, 0.1157, 0.3859], ["B", "4u", 0.2496, 0.297, 0.2051], ["B", "4u", 0.2656, 0.2062, 0.7024], ["O", "4u", 0.2221, 0.4016, 0.0979], ["O", "4u", 0.2469, 0.3552, 0.67], ["O", "4u", 0.2593, 0.1755, 0.8519], ["O", "4u", 0.257, 0.3292, 0.3545], ["O", "4u", 0.2677, 0.1478, 0.1743], ["O", "4u", 0.2918, 0.0989, 0.5977]], "relaxed_in": "r²SCAN", "starting_structure": "a calculated one from the Materials Project"}, "values": {"refractive_index_at_long_wavelengths": 1.73, "electronic_permittivity": 3.0, "refractive_index_at_589_nm": 1.76, "refractive_index_at_589_nm_by_polarisation": {"along a": 1.61, "along b": 1.82, "along c": 1.85}, "birefringence_at_long_wavelengths": 0.21, "birefringence_at_589_nm": 0.243, "abbe_number": 30, "onset_of_direct_absorption_at_1_per_μm_eV": 3.9, "onset_above_band_gap_eV": 0.06, "onset_of_direct_absorption_at_10_per_μm_eV": 3.96, "direct_absorption_at_589_nm_per_μm": 0, "efficiency_of_an_ideal_solar_cell_0.5_μm_thick_by_direct_absorption_percent": 0.1}, "ground_state": {"method": "r²SCAN", "program": "dft", "energy_above_hull_meV_per_atom": 36, "magnetic_order": "antiferromagnetic"}, "notes_on_the_results": {"notes": ["Every transition is moved up by 2.33 eV, which makes the least direct gap 3.90 eV, as in HSE06. The band gap in HSE06 is 3.84 eV, and without phonons nothing is absorbed between the two. The calculated cell is nearly 2 copies of a smaller one, whose bands it folds together, so the least direct gap here may be an indirect gap of that smaller cell.", "The transition across r²SCAN's least direct gap, at Γ in this cell's folded zone, is weak: its Kane energy 2|p|²/m is 0.05 eV, as a mean over polarisations (0.00 along a, 0.00 along b and 0.15 along c). That is summed over the 2 transitions within about 0.03 eV of the lowest. The first transition at that point whose mean Kane energy is 1 eV or more lies 2.64 eV higher. But absorption is strong just above that gap, so the transition across the least direct gap doesn't describe the edge.", "Some polarisation reaches 1 per μm at 3.90 eV, and at 4.35 eV all of them do, a spread of 0.45 eV. By axis, it is first reached at 4.35 eV along a, 3.90 eV along b and 3.90 eV along c.", "Up to 11 eV, the mean ε₂, smoothed by 0.1 eV, has peaks of 2.0 at 4.3 eV, 2.8 at 6.5 eV, 1.5 at 7.0 eV and 2.7 at 9.9 eV.", "The shift exceeds the gap that it corrects, so the strength of the absorption near the edge is uncertain. Where that absorption is strong, the index is uncertain too, even at long wavelengths. In a magnet one shift for all transitions is crude, and those within an ion's own shell, which colour many such crystals, are missing. Local fields, which are strong in a molecule or a molecular ion, would lower the index most along its bonds, and can halve the birefringence.", "The remaining notes are on the crystal's structure and ground state.", "Without a U, the gap in r²SCAN of a compound with moments on an open d shell can be several times too narrow."]}, "run_times": {"this_property": ["HSE06 single point with band energies (44 atoms, 3×3×3 k-mesh, bands at 10 k-points, spin-polarised): 3.1 min on 32 vCPUs (AMD EPYC).", "r²SCAN single point with independent-particle optics (44 atoms, 64 k-points, 323 bands, k·p interpolation between the k-points, spin-polarised): 4.6 min on 16 vCPUs (AMD EPYC).", "r²SCAN single point with independent-particle optics (44 atoms, 64 k-points, 1 k-point for the optics, 81 empty bands, spin-polarised): 4.3 min on 16 vCPUs (AMD EPYC).", "Together these used 4.1 vCPU-hours."]}}